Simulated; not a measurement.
{"formula": "RhIr2InB", "space_group": "P4/mmm", "property": "Mössbauer parameters", "of": {"nucleus": "193Ir"}, "method": {"name": "r²SCAN", "program": "dft", "known_error": "These runs use's own PAW data, which differ from the ground state's."}, "notes": ["Spin–orbit coupling is left out, which can move the gradients at and beside Ir and In. In our tests it moved some heavy elements' by next to nothing, and Bi's in Bi₂Se₃ by over half."], "values": {"sites": {"Ir": {"isomer_shift_mm_per_s": -1.2, "quadrupole_splitting_mm_per_s": -2.82, "Vzz_1e21_V_per_m2": -18.2, "asymmetry": 0.18, "Vzz_axis": "at right angles to c (towards a neighbouring B)"}}}, "structure": {"cell": {"a": 4.124, "c": 4.139}, "sites": [["Rh", "1a", 0, 0, 0], ["Ir", "2e", 0, 0.5, 0.5], ["In", "1c", 0.5, 0.5, 0], ["B", "1b", 0, 0, 0.5]], "relaxed_in": "r²SCAN", "starting_structure": "a calculated one from the Alexandria database"}, "ground_state": {"method": "r²SCAN", "program": "dft", "energy_above_hull_meV_per_atom": 78, "magnetic_order": "none"}, "notes_on_the_results": {"notes": ["The parameters are for atoms at rest. Velocities are for the γ ray of 73 keV. The splitting has the sign of eQVzz, for the ground level's tabulated quadrupole moment Q of +751 mb (Stone, IAEA, INDC(NDS)-0833, 2021).", "By Löwdin's projections in the DFT code, Ir's d orbitals hold 7.99 electrons, and dxy + dx²−y² − (dxz + dyz)/2 − dz² is +0.41, with z along the axis of Vzz. These counts move charge from anions to cations, so they compare only between sites with like neighbours, and to about 0.03 electron. A positive imbalance makes Vzz more positive, but uneven p orbitals, which aren't counted, often outweigh it.", "The isomer shift is against Ir metal, from the density at the nucleus by a straight line that is fitted to the measured shifts of 7 sites. So few sites make the known error itself unsure, and five of them are complex ions, which we calculated in salts of our own choice."]}, "run_times": {"this_property": ["r²SCAN single point with electric field gradients (5 atoms, 5,488 k-points): 53 s on 4 vCPUs (Intel Xeon).", "r²SCAN single point with electric field gradients on a coarser k-mesh as a check (5 atoms, 2,560 k-points): 20 s on 4 vCPUs (Intel Xeon).", "r²SCAN single point (5 atoms, 1,152 k-points): 11 s on 4 vCPUs (Intel Xeon).", "Together these used 5.6 vCPU-minutes."]}}